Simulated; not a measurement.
{"formula": "LaRh6GeSi3", "space_group": "P-6m2", "property": "electric field gradients and quadrupole couplings", "method": {"name": "r²SCAN", "program": "dft", "known_error": "In our tests on 74 crystals, 83 quadrupole couplings of various elements lay typically 10% from the measured ones, and within 25% four times in five, though small ones can be far off."}, "notes": ["The gradients are for atoms at rest. Vzz is the tensor's principal value of largest size. A coupling is the size of eQVzz/h, for the isotope's tabulated quadrupole moment Q (Stone, IAEA, INDC(NDS)-0833, 2021). A site's number counts its element's sites in the structure's order."], "caution": "Some of these results are doubtful; see the notes after them.", "values": {"sites": {"La": {"Vzz_1e21_V_per_m2": -6.29, "asymmetry": 0.0, "Vzz_axis": "along c", "isotope": "139La", "quadrupole_coupling_size_MHz": 31.3, "highest_NQR_line_MHz": 6.71}, "Rh1": {"Vzz_1e21_V_per_m2": 3.16, "asymmetry": 0.81}, "Rh2": {"Vzz_1e21_V_per_m2": -5.7, "asymmetry": 0.23}, "Ge": {"Vzz_1e21_V_per_m2": 2.37, "asymmetry": 0.0, "isotope": "73Ge", "quadrupole_coupling_size_MHz": 11.2, "highest_NQR_line_MHz": 1.87}, "Si": {"Vzz_1e21_V_per_m2": 2.86, "asymmetry": 0.25}}}, "structure": {"cell": {"a": 7.059, "c": 3.833}, "sites": [["La", "1a", 0, 0, 0], ["Rh", "3j", 0.5349, 0.4651, 0], ["Rh", "3k", 0.1977, 0.8023, 0.5], ["Ge", "1c", "1/3", "2/3", 0], ["Si", "3k", 0.796, 0.204, 0.5]], "relaxed_in": "r²SCAN", "starting_structure": "a calculated one from the Open Quantum Materials Database"}, "ground_state": {"method": "r²SCAN", "program": "dft", "energy_above_hull_meV_per_atom": 42, "magnetic_order": "none"}, "notes_on_the_results": {"notes": ["At Rh1, Rh2, Ge and Si, a coarser mesh of k-points may change the gradient by up to a quarter, or by 0.04 × 10²¹ V/m² where it is small.", "Where the asymmetry is near 1, Vzz's sign and axis say little."]}, "run_times": {"this_property": ["r²SCAN single point with electric field gradients, 2 runs (11 atoms): 23 s (637 k-points) and 40 s (1,377 k-points) on 4 vCPUs (AMD EPYC)."]}}